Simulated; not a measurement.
{"material": "amorphous SiO₂/largely crystalline HfO₂ with an oxide layer of 75% Ag and 25% Mo", "family": "dipole layers between amorphous silica and largely crystalline hafnia", "design": {"dopant": "Mo", "codopant": "Ag", "share": 75}, "added_cations_1e14_per_cm2": {"Ag": 5.44, "Mo": 1.81}, "method": "Learned potentials made this structure. NEP89 quenched the two films, and PET-MAD relaxed them, and then, with every mass set to 25 u, melted the middle of the stack at 5000 K, held it at 3200 K for 4.5 ps, cooled it to 1400 K in 9 ps and then to 100 K, and relaxed it. r²SCAN at 500 eV (PAW, Γ point, dipole correction) then relaxed it for up to 12 steps, towards 0.12 eV/Å. Atoms tagged 0 stayed where the potentials put them, and those tagged 2 moved as one body. The undoped stacks' and crystalline oxides' values were calculated beforehand in the DFT code, with the same PAW files. A threshold shift is the vacuum step of a blank, which is the same stack with a layer of HfO₂, less this stack's.", "check_against_measurements": "This method missed its check: for six elements, differences between mean shifts were 0.32 V off, where 0.25 was allowed and predicting no change gives 0.44. That supports a large change's direction, and not its size. The other quantities are unchecked. No measured shift was compared for Ag. No measured shift was compared for Mo.", "limits": "There is no silicon channel, gate metal or fixed charge, and the layer was put at the interface by hand. The potentials have no explicit long-range electrostatics. PET-MAD's energies favour large dipoles more than r²SCAN's do, so it probably exaggerates differences between layers. The slab's free faces can set its gap. The melt's height is fixed by an assumed volume for each oxide, which the added thickness mostly repeats.", "note": "This is one small glass. Its step scatters from glass to glass by 0.6 to 1.2 V, depending on the layer, so only the mean of many is a prediction. A state's shares are as the DFT code divides it among the atoms, and another division would give other shares.", "zero_of_the_shifts": "The blank only adds HfO₂ to HfO₂, which should shift nothing, yet its vacuum step lies 0.26 ± 0.05 V from that of the stack with no layer, for an unknown cause. So the zero of these shifts is unsure by about that much, and those from the blank were mostly more negative than the measured ones.", "threshold_shift_of_all_cells_V": {"mean": -0.892, "standard_error": 0.084, "cells": 124, "mean_from_the_stack_with_no_layer": -0.617}, "r2SCAN": {"vacuum_step_hafnia_less_silica_eV": -1.344, "slab_gap_eV": 1.566, "highest_filled_state_shares": {"O": 0.35, "Si": 0.02, "Hf": 0.0, "Ag": 0.63, "Mo": 0.0}, "lowest_empty_state_shares": {"O": 0.37, "Si": 0.03, "Hf": 0.0, "Ag": 0.0, "Mo": 0.6}, "threshold_shift_V": -0.025, "largest_force_left_eV_per_angstrom": 0.112, "dopants": {"Ag": {"effective_coordination_number": 2.02, "oxygen_bond_angstrom": 2.16, "share_of_its_oxygens_on_Si": 0.86, "share_of_its_oxygens_on_Hf": 0.14}, "Mo": {"effective_coordination_number": 4.16, "oxygen_bond_angstrom": 1.796, "share_of_its_oxygens_on_Si": 0.67, "share_of_its_oxygens_on_Hf": 0.0}}, "Si_O_Si_bridges": 38, "oxygens_on_one_Si": 20, "O_O_bonds": 0}, "structure_from_the_learned_potentials": {"cell_angstrom": [10.5, 10.5, 29.0], "elements": "O O Si O O O O Si Si O O Si O O O Si O O Si Si Si O O Si O O O Si O O Si Si O O O O O Si Si O O O Si Si O O Si O O Si O O O O O O O O O Si O Si Si O O O O Si Si O O Si Hf O O O Hf Hf O O O Hf O Hf O Hf Hf O O Hf Hf O O O O Hf O O O O Hf Hf O Hf Hf O O O O O O O O O Hf Hf Hf Hf O O O O O Hf O O Hf O O O O Hf O O O Hf Hf O O O Hf O O O O Ag O O Ag Ag Ag O Mo O O Mo Ag Ag O O O", "tags": "10001011101011000110110111110011001110110101000100010101111001010000100011221212111121222222212221121212211211221112122212211111111212221122122111111111111111111", "positions_angstrom": [[10.164, 3.187, 9.57], [0.514, 7.755, 7.971], [7.578, 5.099, 6.009], [5.448, 2.96, 7.363], [9.438, 1.474, 11.323], [6.96, 9.418, 5.792], [10.44, 8.708, 13.994], [8.55, 2.799, 12.017], [2.755, 0.437, 9.53], [1.35, 4.02, 5.425], [5.175, 9.002, 14.079], [0.034, 3.964, 6.409], [1.319, 1.174, 9.891], [6.276, 6.487, 9.851], [3.249, 5.728, 5.655], [6.077, 6.374, 8.263], [7.47, 6.648, 5.435], [10.147, 5.848, 9.922], [10.249, 1.587, 9.84], [3.808, 7.034, 6.419], [0.801, 2.264, 14.681], [8.54, 9.419, 12.103], [5.039, 7.69, 5.59], [4.543, 6.542, 16.656], [1.603, 4.316, 10.953], [8.054, 2.57, 13.554], [7.214, 0.292, 14.403], [10.255, 4.986, 15.6], [6.71, 7.757, 7.696], [0.316, 5.029, 7.601], [7.03, 1.912, 14.632], [6.188, 9.771, 15.166], [4.504, 6.445, 7.793], [2.979, 3.756, 7.496], [4.111, 8.032, 16.125], [3.583, 10.268, 10.736], [8.667, 5.26, 15.826], [4.164, 3.02, 8.32], [0.006, 4.393, 10.622], [5.744, 5.826, 15.784], [4.05, 3.232, 5.172], [2.126, 6.086, 9.187], [5.555, 2.891, 5.757], [3.676, 8.804, 14.772], [9.461, 0.794, 8.603], [3.743, 1.508, 8.729], [9.966, 0.881, 7.074], [2.515, 7.887, 14.055], [0.534, 10.145, 6.761], [2.902, 4.169, 5.905], [2.411, 9.718, 8.5], [0.107, 3.728, 14.575], [6.595, 4.036, 5.245], [5.396, 2.239, 14.216], [0.008, 2.388, 6.797], [6.906, 8.84, 16.237], [0.489, 6.323, 14.956], [3.695, 5.946, 11.425], [3.036, 10.323, 14.807], [0.559, 6.25, 8.612], [9.084, 4.483, 5.844], [1.035, 7.834, 14.876], [1.488, 8.949, 7.415], [4.033, 4.016, 9.665], [8.576, 0.774, 6.264], [6.12, 1.372, 5.582], [6.996, 5.216, 7.545], [7.029, 0.372, 6.518], [2.89, 5.104, 10.281], [2.605, 8.134, 6.529], [6.599, 0.377, 8.142], [6.583, 7.89, 6.072], [1.52, 1.78, 18.064], [3.424, 5.482, 20.019], [6.525, 5.479, 23.82], [1.606, 0.231, 22.014], [4.165, 3.572, 19.549], [2.717, 8.978, 22.295], [5.819, 4.047, 18.349], [9.382, 3.729, 21.815], [0.905, 1.867, 16.221], [1.764, 5.575, 18.174], [7.8, 0.234, 18.242], [9.514, 3.839, 19.761], [4.082, 1.981, 23.784], [1.331, 8.937, 18.21], [0.13, 0.227, 23.401], [4.136, 0.231, 21.82], [9.331, 1.98, 23.775], [2.72, 1.98, 22.304], [7.966, 5.478, 22.292], [9.329, 5.483, 23.771], [6.526, 8.974, 23.82], [2.741, 0.139, 18.191], [1.273, 1.979, 23.828], [5.381, 0.225, 23.405], [4.133, 3.728, 21.82], [0.371, 5.323, 19.801], [2.966, 9.009, 20.251], [6.852, 3.726, 22.013], [4.181, 7.414, 19.701], [5.38, 7.226, 23.398], [0.307, 7.142, 18.097], [5.38, 3.727, 23.405], [7.968, 1.978, 22.297], [8.288, 5.484, 20.247], [2.502, 3.605, 18.454], [1.603, 3.729, 22.014], [5.336, 1.716, 19.199], [5.422, 6.838, 18.068], [9.38, 7.227, 21.808], [6.853, 0.227, 22.01], [8.061, 7.044, 18.126], [3.279, 5.576, 16.742], [7.043, 2.252, 18.219], [0.128, 3.728, 23.403], [7.024, 8.818, 18.244], [2.716, 5.48, 22.298], [1.272, 5.481, 23.822], [9.384, 0.232, 21.813], [2.762, 7.428, 18.393], [4.131, 7.226, 21.814], [6.525, 1.975, 23.824], [4.06, 0.228, 19.712], [8.135, 2.047, 20.095], [0.141, 2.136, 19.502], [9.416, 0.212, 19.611], [2.99, 1.922, 20.217], [8.359, 3.83, 18.102], [0.472, 4.626, 16.998], [5.184, 0.312, 15.955], [0.128, 7.228, 23.395], [8.143, 8.898, 20.05], [1.599, 7.229, 22.003], [4.083, 8.976, 23.77], [7.966, 8.977, 22.29], [7.246, 5.392, 17.227], [0.151, 0.129, 18.041], [6.85, 7.228, 22.003], [1.274, 8.975, 23.82], [9.546, 7.11, 19.666], [9.332, 8.979, 23.765], [4.081, 5.481, 23.775], [0.11, 8.949, 19.883], [1.272, 8.654, 16.213], [5.477, 9.648, 9.571], [7.247, 3.059, 11.142], [2.424, 2.267, 14.174], [7.387, 7.998, 10.904], [6.902, 1.806, 9.556], [3.617, 8.137, 11.115], [9.584, 4.075, 11.92], [3.901, 1.503, 15.07], [7.173, 2.367, 16.161], [3.645, 2.266, 16.549], [10.04, 10.027, 12.785], [5.894, 4.775, 11.275], [4.57, 5.725, 13.618], [0.02, 1.111, 13.794], [0.711, 9.732, 11.623], [5.375, 9.147, 19.33]]}, "structure_after_r2SCAN": {"cell_angstrom": [10.5, 10.5, 29.0], "elements": "O O Si O O O O Si Si O O Si O O O Si O O Si Si Si O O Si O O O Si O O Si Si O O O O O Si Si O O O Si Si O O Si O O Si O O O O O O O O O Si O Si Si O O O O Si Si O O Si Hf O O O Hf Hf O O O Hf O Hf O Hf Hf O O Hf Hf O O O O Hf O O O O Hf Hf O Hf Hf O O O O O O O O O Hf Hf Hf Hf O O O O O Hf O O Hf O O O O Hf O O O Hf Hf O O O Hf O O O O Ag O O Ag Ag Ag O Mo O O Mo Ag Ag O O O", "tags": "10001011101011000110110111110011001110110101000100010101111001010000100011221212111121222222212221121212211211221112122212211111111212221122122111111111111111111", "positions_angstrom": [[10.189, 3.184, 9.518], [0.514, 7.755, 7.971], [7.578, 5.099, 6.009], [5.448, 2.96, 7.363], [9.543, 1.385, 11.234], [6.96, 9.418, 5.792], [10.683, 8.018, 13.456], [8.67, 2.589, 12.008], [2.777, 0.429, 9.523], [1.35, 4.02, 5.425], [5.415, 8.352, 13.666], [0.034, 3.964, 6.409], [1.361, 1.186, 9.864], [6.231, 6.458, 9.851], [3.249, 5.728, 5.655], [6.077, 6.374, 8.263], [7.47, 6.648, 5.435], [10.146, 5.83, 9.926], [10.302, 1.586, 9.785], [3.808, 7.034, 6.419], [1.092, 1.637, 14.354], [8.694, 9.213, 11.855], [5.039, 7.69, 5.59], [4.788, 5.779, 16.181], [1.617, 4.304, 10.93], [8.313, 2.084, 13.5], [7.441, -0.324, 14.084], [10.477, 4.326, 15.106], [6.71, 7.757, 7.696], [0.316, 5.029, 7.601], [7.211, 1.278, 14.36], [6.428, 9.094, 14.778], [4.504, 6.445, 7.793], [2.979, 3.756, 7.496], [4.339, 7.273, 15.664], [3.606, 10.262, 10.725], [8.886, 4.536, 15.357], [4.164, 3.02, 8.32], [0.022, 4.362, 10.605], [5.994, 5.083, 15.308], [4.05, 3.232, 5.172], [2.124, 6.067, 9.157], [5.555, 2.891, 5.757], [3.908, 8.124, 14.36], [9.461, 0.794, 8.603], [3.743, 1.508, 8.729], [9.966, 0.881, 7.074], [2.734, 7.256, 13.618], [0.534, 10.145, 6.761], [2.902, 4.169, 5.905], [2.411, 9.718, 8.5], [0.384, 3.066, 14.101], [6.595, 4.036, 5.245], [5.607, 1.554, 13.9], [0.008, 2.388, 6.797], [7.165, 8.109, 15.784], [0.669, 5.66, 14.426], [3.73, 5.957, 11.328], [3.277, 9.639, 14.433], [0.559, 6.25, 8.612], [9.084, 4.483, 5.844], [1.254, 7.156, 14.386], [1.488, 8.949, 7.415], [4.062, 4.002, 9.653], [8.576, 0.774, 6.264], [6.12, 1.372, 5.582], [6.996, 5.216, 7.545], [7.029, 0.372, 6.518], [2.915, 5.092, 10.249], [2.605, 8.134, 6.529], [6.599, 0.377, 8.142], [6.583, 7.89, 6.072], [1.804, 1.003, 17.71], [3.674, 4.723, 19.588], [6.788, 4.698, 23.373], [1.869, -0.55, 21.567], [4.375, 2.816, 19.116], [2.98, 8.197, 21.849], [6.038, 3.305, 17.983], [9.646, 2.949, 21.368], [1.129, 1.269, 15.897], [1.998, 4.835, 17.7], [8.037, -0.518, 17.825], [9.784, 3.085, 19.326], [4.346, 1.2, 23.337], [1.547, 8.176, 17.748], [0.394, -0.553, 22.954], [4.399, -0.549, 21.373], [9.595, 1.2, 23.328], [2.983, 1.2, 21.858], [8.23, 4.698, 21.845], [9.593, 4.703, 23.324], [6.79, 8.193, 23.373], [2.99, -0.674, 17.752], [1.537, 1.198, 23.381], [5.645, -0.555, 22.958], [4.397, 2.947, 21.374], [0.611, 4.576, 19.337], [3.232, 8.229, 19.819], [7.116, 2.946, 21.566], [4.418, 6.639, 19.24], [5.643, 6.445, 22.951], [0.52, 6.402, 17.641], [5.644, 2.946, 22.959], [8.232, 1.197, 21.85], [8.532, 4.712, 19.808], [2.672, 2.882, 18.064], [1.866, 2.948, 21.567], [5.565, 0.962, 18.841], [5.65, 6.074, 17.597], [9.644, 6.447, 21.362], [7.116, -0.553, 21.563], [8.284, 6.268, 17.675], [3.529, 4.811, 16.298], [7.266, 1.513, 17.898], [0.391, 2.948, 22.956], [7.277, 8.061, 17.795], [2.98, 4.7, 21.851], [1.536, 4.701, 23.375], [9.648, -0.548, 21.366], [2.992, 6.681, 17.94], [4.394, 6.446, 21.367], [6.789, 1.194, 23.377], [4.307, -0.564, 19.267], [8.392, 1.286, 19.681], [0.379, 1.353, 19.108], [9.667, -0.544, 19.163], [3.19, 1.124, 19.737], [8.603, 3.093, 17.691], [0.71, 3.982, 16.492], [5.414, -0.429, 15.616], [0.391, 6.448, 22.948], [8.381, 8.111, 19.6], [1.863, 6.448, 21.556], [4.346, 8.196, 23.323], [8.23, 8.197, 21.843], [7.478, 4.614, 16.779], [0.4, -0.612, 17.596], [7.114, 6.447, 21.556], [1.538, 8.195, 23.373], [9.772, 6.347, 19.213], [9.595, 8.199, 23.318], [4.345, 4.701, 23.328], [0.346, 8.196, 19.43], [1.447, 7.941, 15.748], [5.465, 9.651, 9.554], [7.228, 2.797, 11.34], [2.688, 1.6, 13.862], [7.377, 7.939, 10.833], [6.878, 1.691, 9.657], [3.606, 8.107, 11.015], [9.558, 3.973, 11.869], [4.136, 0.808, 14.766], [7.289, 1.7, 15.892], [3.86, 1.481, 16.294], [10.305, 9.491, 12.454], [6.52, 4.649, 10.799], [4.943, 5.314, 13.112], [0.307, 0.456, 13.506], [0.832, 9.332, 11.131], [5.618, 8.374, 18.851]]}, "run_times": ["melt and quench of 2 cells with the learned potential PET-MAD, 64 runs (161 atoms): 1,907 to 6,423 s each on 4 vCPUs (AMD EPYC, Intel Xeon).", "r²SCAN relaxation, 124 runs (161 atoms): 119 to 1,151 s each on 16 vCPUs (AMD EPYC, Intel Xeon).", "HSE06 single point, 4 runs (161 atoms): 482 to 932 s each on 16 vCPUs (AMD EPYC, Intel Xeon)."]}